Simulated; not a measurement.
{"formula": "CsIrO4", "space_group": "I4_1/a", "property": "relaxed structure and formation energy", "method": {"name": "r²SCAN", "program": "The DFT code, and the DFT code for spin–orbit coupling, in r²SCAN's locally collinear form", "known_error": "On oxides and halides in our tests, it missed measured formation enthalpies by 0.07 eV per atom and volumes by 1% on average. Its competing phases and elements may have used any of our builds. Put on one zero, their energies agreed within 0.13 meV per atom in nine of ten, but about one magnetic run in fifty ended in another state."}, "notes": ["The values with spin–orbit coupling rest on a further run, with no atom moved and the spins started along c. All the others leave it out.", "The hull is built from a list of measured and predicted phases of these elements, in the same method. Most of those were relaxed by a learned potential and then loosely by DFT, which in a few left the potential's cell as it was.", "In our tests the cohesive energies of 22 transition metals missed by 0.4 eV per atom on average, and a compound carries its elements' errors in proportion.", "The formation energy is relative to bcc Cs, fcc Ir and O₂ molecules.", "Its gap is called direct or indirect in the zone of the magnetic cell, which is twice as large as the crystal's primitive cell and folds its bands.", "The magnetic orders were compared without spin–orbit coupling, which is strong on Ir, and can change which is lowest.", "r²SCAN can choose the wrong magnetic order, or give one to a crystal that really has none."], "caution": "Some of these results are doubtful; see the notes after them.", "structure": {"origin_choice": 2, "cell": {"a": 6.095, "c": 13.894}, "sites": [["Cs", "4a", 0, 0.25, 0.125], ["Ir", "4b", 0, 0.25, 0.625], ["O", "16f", 0.1018, 0.0355, 0.6973]], "relaxed_in": "r²SCAN", "before_relaxation": {"source": "a calculated one, made by putting other elements into a structure from the Materials Project or the Crystallography Open Database and relaxing it with the learned potential PET-OMat", "space_group": "I4_1/a", "origin_choice": 2, "cell": {"a": 6.207, "c": 14.189}, "sites": [["Cs", "4a", 0, 0.25, 0.125], ["Ir", "4b", 0, 0.25, 0.625], ["O", "16f", 0.0982, 0.0318, 0.6955]]}}, "values": {"formation_energy_eV_per_atom": -0.927, "energy_above_hull_meV_per_atom": 94, "cohesive_energy_eV_per_atom": 4.12, "band_gap_eV": 1.1, "gap_is_direct": false, "least_direct_gap_eV": 1.12, "density_g_per_cm3": 5.01, "volume_Å3_per_atom": 21.5, "magnetic_order": "antiferromagnetic", "kind_of_order_is_decided_in_this_method": true, "net_moment_μB_per_formula_unit": 0.0, "formation_energy_with_spin_orbit_eV_per_atom": -0.937, "band_gap_with_spin_orbit_eV": 1.02, "dimensions_of_bonding": 3, "is_polar": false, "nearest_neighbours_Å": {"Ir–O": 1.76, "Cs–O": 3.08}, "neighbours": {"Cs": "8 O (4 at 3.08 and 4 at 3.15 Å) [distorted CsO₈ triangular dodecahedron]", "Ir": "4 O at 1.76 Å [IrO₄ tetrahedron]", "O": "1 Ir at 1.76 Å and 2 Cs at 3.08 and 3.15 Å"}, "lowest_mixture_of_other_formulas": [{"formula": "CsIr2O6", "space_group": "Fd-3m", "share_of_atoms": 0.625, "formation_energy_eV_per_atom": -1.035, "structure_is_from": "Alexandria"}, {"formula": "Cs3IrO5", "space_group": "Cmcm", "share_of_atoms": 0.25, "formation_energy_eV_per_atom": -1.322, "structure_is_from": "our own calculations"}, {"formula": "Cs(O2)4", "space_group": "Immm", "share_of_atoms": 0.125, "formation_energy_eV_per_atom": -0.352, "structure_is_by_analogy": true}], "energy_above_that_mixture_meV_per_atom": 94}, "notes_on_the_results": {"notes": ["DFT reaches this structure both by itself and after a learned potential has taken the relaxation's first steps. No distortion of lower symmetry was looked for, except any that an order of spins or orbitals brings, so the crystal may be unstable against one.", "Another structure of this formula, one from Alexandria in space group C2/c, lies 75 meV per atom below the crystal. That structure has a formation energy of −1.002 eV per atom and 20.0 Å³ per atom, and is listed with 12 atoms in its primitive cell. On its own mesh of k-points, that structure's gap is 0.8 eV in r²SCAN (a full calculation, which looks between those k-points, may find it up to 1 eV narrower, or closed).", "Without a U, the gap in r²SCAN of a compound with moments on an open d shell can be several times too narrow.", "The two runs' gaps are 1.04 eV with the coupling and 1.11 eV without it, and the gap that is given adds that change to the ground state's own.", "With spin–orbit coupling, Ir's spin density can point many ways within each atom, and r²SCAN has no unique form for that. The run with it takes the locally collinear form, which follows the spin's direction at each point. The gap and Ir's spin can depend strongly on that choice, and on the code. The projected form, which is the DFT code's default and takes only the spin along one axis, tends to give narrower gaps, and the multicollinear form wider ones. None is known to be the most accurate. We haven't tested this form's energies or densities of states against another code."]}, "run_times": {"relaxation_and_ground_state": ["The learned potential PET-MAD, first guess at the structure, which DFT may not use (12 atoms): 10 s on 4 vCPUs (AMD EPYC).", "r²SCAN single point, 9 runs (12 atoms): from 6 s (32 k-points, spin-polarised) to 40 s (6×6×6 k-mesh, spin-polarised) on 4 vCPUs, summing to 2.9 min.", "r²SCAN single point, 4 runs (24 atoms, 32 k-points, spin-polarised, light settings): 7 to 22 s each on 16 vCPUs, summing to 53 s.", "r²SCAN single point (24 atoms, 108 k-points, spin-polarised): 4 s on one H100 GPU.", "r²SCAN relaxation, 2 runs (12 atoms, spin-polarised): 8 s (32 k-points, 4 steps) and 21 s (75 k-points, 6 steps) on 4 vCPUs (AMD EPYC 9R45).", "r²SCAN single point with band energies, 2 runs (24 atoms, 108 k-points, spin-polarised): 4 s (bands at 47 k-points) and 4 s (bands at 110 k-points) on one H100 GPU.", "r²SCAN single point with band energies (24 atoms, 12 k-points, bands at 12 k-points, spin-polarised): 21 s on 16 vCPUs (Intel Xeon).", "r²SCAN+SOC single point with band energies (24 atoms, 12 k-points, bands at 12 k-points, with a search for the band edges over many further k-points): 2.6 min on 16 vCPUs (Intel Xeon).", "Together these used 76 vCPU-minutes and 12 s of an H100."]}}